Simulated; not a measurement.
{"material": "amorphous Ta₀.₆Ga₀.₄O₂.₁ on GaN", "family": "amorphous insulators on GaN and silicon carbide", "design": {"channel": "GaN", "host": "Ta", "guest": "Ga", "share": 0.4, "nitrogen": 0}, "what": "one periodic stack of amorphous Ta₀.₆Ga₀.₄O₂.₁ and GaN(0001), with two interfaces", "formula": "Ga134Ta22H18N120O85", "method": "Quenched from the melt with the learned potential PET-MAD, and partly relaxed in r²SCAN with the channel's inner planes held. The barriers use this stack's line-up, HSE06 edges for the channel, and dielectric-dependent PBE0 edges for the vibrating glass. The channel is two mirrored halves, whose backs are capped with hydrogen and face each other across a gap.", "check_against_measurements": {"summary": "Barriers for holes were compared with 18 photoemission values from three groups, mostly of simple oxides on GaN. A change of insulator within one group's values was 0.63 eV off, against 1.03 eV for predicting no change, but among the metal oxides alone it was hardly better than predicting no change. Barriers for electrons failed the same check (1.6 eV off, no better than no change), and oxynitrides, the interface's own dipole and the other properties are unchecked.", "properties": {"barrier for holes": {"bar": "missed, with an error in a change of 0.63 eV, where 0.5 was allowed and predicting no change gives 1.03", "least_change_taken_as_resolved": "0.65 eV"}}, "failed": {"barrier for electrons": "an error in a change of 1.63 eV, against a bar of 0.50 and 1.60 for predicting no change"}}, "known_limit": "Against 12 measured cases on GaN and SiC, ten of this method's conduction edges were within about 0.8 eV, as often high as low. MgO's was about 3 eV too low, and that of an oxide of Al and Ti 1.5 eV too high. So a change in the barrier for electrons between insulators was no better than predicting none.", "caveats": ["By our own rule, a cell is partly crystallised if its cations' strongest Bragg peak is over half a perfect crystal's. Glassy ones have 0.15 to 0.4 of it, and some lie between.", "The hybrid's gaps of these glasses can miss those of real films by about 2 eV either way. Silica's is 9.9 eV against a measured 8.9 (Afanas'ev and Stesmans, 2000), and MgO's barriers on GaN are 2.3 eV for holes and 0.1 for electrons, against a measured 1.2 and 2.8 (Supardan and colleagues, 2019)."], "against_photoemission": "This very pair wasn't compared. In the check's Ta₂O₅ on GaN, the insulator's conduction edge over the channel's valence edge is 0.78 eV above one group's measured value, and the barrier for holes is 0.44 eV above one group's measured value. This design may miss by another amount.", "quench_ps": 13.8, "partly_crystallised": false, "strongest_bragg_peak_of_the_cations": 0.411, "barriers_ev": {"electrons": 1.363, "holes": 1.542}, "r2scan_gap_at_one_k_point_ev": 2.37, "largest_force_left_ev_angstrom": 0.101, "structure_from_learned_potential": {"lattice_angstrom": [[9.567, 5.524, 0.0], [-9.567, 5.524, 0.0], [0.0, 0.0, 48.208]], "sites_fractional": [["Ga", 0.9948, 0.4977, 0.5835], ["Ga", 0.1653, 0.8353, 0.5813], ["Ga", 0.0002, 0.0028, 0.5802], ["Ga", 0.1638, 0.3363, 0.5812], ["Ga", 0.3297, 0.6677, 0.5832], ["Ga", 0.335, 0.1669, 0.5817], ["Ga", 0.4975, 0.5065, 0.5811], ["Ga", 0.6696, 0.838, 0.582], ["Ga", 0.4982, 0.0007, 0.5815], ["Ga", 0.6653, 0.3328, 0.5828], ["Ga", 0.83, 0.6677, 0.5839], ["Ga", 0.8323, 0.17, 0.5814], ["N", 0.162, 0.6655, 0.5694], ["N", 0.3318, 0.9998, 0.5673], ["N", 0.1688, 0.1711, 0.5688], ["N", 0.3304, 0.5034, 0.5683], ["N", 0.4989, 0.8316, 0.5697], ["N", 0.5, 0.3383, 0.5698], ["N", 0.6678, 0.6707, 0.5684], ["N", 0.8337, 0.0038, 0.5683], ["N", 0.6649, 0.1664, 0.5681], ["N", 0.8308, 0.5022, 0.5699], ["N", 0.9963, 0.8323, 0.569], ["N", 0.9971, 0.3346, 0.568], ["Ga", 0.1659, 0.666, 0.5287], ["Ga", 0.3332, 0.9998, 0.5277], ["Ga", 0.1675, 0.1677, 0.5282], ["Ga", 0.3329, 0.5009, 0.5281], ["Ga", 0.4996, 0.8327, 0.5287], ["Ga", 0.5004, 0.334, 0.5287], ["Ga", 0.6676, 0.6675, 0.5283], ["Ga", 0.8331, 0.0006, 0.5279], ["Ga", 0.6665, 0.1666, 0.5281], ["Ga", 0.8333, 0.5005, 0.529], ["Ga", 0.9991, 0.8323, 0.5283], ["Ga", 0.9995, 0.3337, 0.5281], ["N", 0.0, 0.5, 0.5149], ["N", 0.1667, 0.8333, 0.5149], ["N", 0.0, 0.0, 0.5149], ["N", 0.1667, 0.3333, 0.5149], ["N", 0.3333, 0.6667, 0.5149], ["N", 0.3333, 0.1667, 0.5149], ["N", 0.5, 0.5, 0.5149], ["N", 0.6667, 0.8333, 0.5149], ["N", 0.5, 0.0, 0.5149], ["N", 0.6667, 0.3333, 0.5149], ["N", 0.8333, 0.6667, 0.5149], ["N", 0.8333, 0.1667, 0.5149], ["Ga", 0.0, 0.5, 0.4743], ["Ga", 0.1667, 0.8333, 0.4743], ["Ga", 0.0, 0.0, 0.4743], ["Ga", 0.1667, 0.3333, 0.4743], ["Ga", 0.3333, 0.6667, 0.4743], ["Ga", 0.3333, 0.1667, 0.4743], ["Ga", 0.5, 0.5, 0.4743], ["Ga", 0.6667, 0.8333, 0.4743], ["Ga", 0.5, 0.0, 0.4743], ["Ga", 0.6667, 0.3333, 0.4743], ["Ga", 0.8333, 0.6667, 0.4743], ["Ga", 0.8333, 0.1667, 0.4743], ["N", 0.1667, 0.6667, 0.461], ["N", 0.3333, 1.0, 0.461], ["N", 0.1667, 0.1667, 0.461], ["N", 0.3333, 0.5, 0.461], ["N", 0.5, 0.8333, 0.461], ["N", 0.5, 0.3333, 0.461], ["N", 0.6667, 0.6667, 0.461], ["N", 0.8333, 1.0, 0.461], ["N", 0.6667, 0.1667, 0.461], ["N", 0.8333, 0.5, 0.461], ["N", 0.0, 0.8333, 0.461], ["N", 1.0, 0.3333, 0.461], ["Ga", 0.1667, 0.6667, 0.4204], ["Ga", 0.3333, 1.0, 0.4204], ["Ga", 0.1667, 0.1667, 0.4204], ["Ga", 0.3333, 0.5, 0.4204], ["Ga", 0.5, 0.8333, 0.4204], ["Ga", 0.5, 0.3333, 0.4204], ["Ga", 0.6667, 0.6667, 0.4204], ["Ga", 0.8333, 1.0, 0.4204], ["Ga", 0.6667, 0.1667, 0.4204], ["Ga", 0.8333, 0.5, 0.4204], ["Ga", 0.0, 0.8333, 0.4204], ["Ga", 1.0, 0.3333, 0.4204], ["N", 0.0, 0.5, 0.4071], ["N", 0.1667, 0.8333, 0.4071], ["N", 0.0, 0.0, 0.4071], ["N", 0.1667, 0.3333, 0.4071], ["N", 0.3333, 0.6667, 0.4071], ["N", 0.3333, 0.1667, 0.4071], ["N", 0.5, 0.5, 0.4071], ["N", 0.6667, 0.8333, 0.4071], ["N", 0.5, 0.0, 0.4071], ["N", 0.6667, 0.3333, 0.4071], ["N", 0.8333, 0.6667, 0.4071], ["N", 0.8333, 0.1667, 0.4071], ["Ga", 0.0, 0.5, 0.3665], ["Ga", 0.1667, 0.8333, 0.3665], ["Ga", 0.0, 0.0, 0.3665], ["Ga", 0.1667, 0.3333, 0.3665], ["Ga", 0.3333, 0.6667, 0.3665], ["Ga", 0.3333, 0.1667, 0.3665], ["Ga", 0.5, 0.5, 0.3665], ["Ga", 0.6667, 0.8333, 0.3665], ["Ga", 0.5, 0.0, 0.3665], ["Ga", 0.6667, 0.3333, 0.3665], ["Ga", 0.8333, 0.6667, 0.3665], ["Ga", 0.8333, 0.1667, 0.3665], ["N", 0.1667, 0.6667, 0.3532], ["N", 0.3333, 1.0, 0.3532], ["N", 0.1667, 0.1667, 0.3532], ["N", 0.3333, 0.5, 0.3532], ["N", 0.5, 0.8333, 0.3532], ["N", 0.5, 0.3333, 0.3532], ["N", 0.6667, 0.6667, 0.3532], ["N", 0.8333, 1.0, 0.3532], ["N", 0.6667, 0.1667, 0.3532], ["N", 0.8333, 0.5, 0.3532], ["N", 0.0, 0.8333, 0.3532], ["N", 1.0, 0.3333, 0.3532], ["H", 0.3333, 1.0, 0.3321], ["H", 0.1667, 0.1667, 0.3321], ["H", 0.3333, 0.5, 0.3321], ["H", 0.5, 0.8333, 0.3321], ["H", 0.6667, 0.6667, 0.3321], ["H", 0.6667, 0.1667, 0.3321], ["H", 0.8333, 0.5, 0.3321], ["H", 0.0, 0.8333, 0.3321], ["H", 1.0, 0.3333, 0.3321], ["Ga", 0.0044, 0.5034, 0.0016], ["Ga", 0.166, 0.8314, 0.9994], ["Ga", 0.0078, 0.0061, 0.9992], ["Ga", 0.172, 0.3376, 0.0015], ["Ga", 0.3354, 0.6739, 0.9997], ["Ga", 0.3394, 0.1726, 0.0007], ["Ga", 0.5105, 0.5088, 0.998], ["Ga", 0.6673, 0.8369, 0.0022], ["Ga", 0.5075, 0.0054, 0.9995], ["Ga", 0.6723, 0.3405, 0.001], ["Ga", 0.8379, 0.6784, 0.0007], ["Ga", 0.841, 0.1705, 0.002], ["N", 0.1691, 0.6703, 0.0146], ["N", 0.3371, 0.0017, 0.0115], ["N", 0.1717, 0.1696, 0.0142], ["N", 0.3413, 0.5075, 0.0119], ["N", 0.5012, 0.8393, 0.0138], ["N", 0.5051, 0.34, 0.0131], ["N", 0.6694, 0.6712, 0.0145], ["N", 0.8393, 0.0022, 0.0134], ["N", 0.6732, 0.1724, 0.0134], ["N", 0.8375, 0.5087, 0.0127], ["N", 0.0067, 0.8413, 0.0138], ["N", 0.0052, 0.3368, 0.0144], ["Ga", 0.1673, 0.6676, 0.0542], ["Ga", 0.3335, 0.9996, 0.0531], ["Ga", 0.1668, 0.1663, 0.0541], ["Ga", 0.3354, 0.5017, 0.0531], ["Ga", 0.4996, 0.834, 0.054], ["Ga", 0.5005, 0.3348, 0.0537], ["Ga", 0.6667, 0.6664, 0.0542], ["Ga", 0.8348, 0.9999, 0.054], ["Ga", 0.6672, 0.1671, 0.0539], ["Ga", 0.8341, 0.5017, 0.0537], ["Ga", 0.0013, 0.8347, 0.0538], ["Ga", 0.001, 0.3339, 0.0545], ["N", 0.0, 0.5, 0.0672], ["N", 0.1667, 0.8333, 0.0672], ["N", 0.0, 0.0, 0.0672], ["N", 0.1667, 0.3333, 0.0672], ["N", 0.3333, 0.6667, 0.0672], ["N", 0.3333, 0.1667, 0.0672], ["N", 0.5, 0.5, 0.0672], ["N", 0.6667, 0.8333, 0.0672], ["N", 0.5, 0.0, 0.0672], ["N", 0.6667, 0.3333, 0.0672], ["N", 0.8333, 0.6667, 0.0672], ["N", 0.8333, 0.1667, 0.0672], ["Ga", 0.0, 0.5, 0.1077], ["Ga", 0.1667, 0.8333, 0.1077], ["Ga", 0.0, 0.0, 0.1077], ["Ga", 0.1667, 0.3333, 0.1077], ["Ga", 0.3333, 0.6667, 0.1077], ["Ga", 0.3333, 0.1667, 0.1077], ["Ga", 0.5, 0.5, 0.1077], ["Ga", 0.6667, 0.8333, 0.1077], ["Ga", 0.5, 0.0, 0.1077], ["Ga", 0.6667, 0.3333, 0.1077], ["Ga", 0.8333, 0.6667, 0.1077], ["Ga", 0.8333, 0.1667, 0.1077], ["N", 0.1667, 0.6667, 0.121], ["N", 0.3333, 1.0, 0.121], ["N", 0.1667, 0.1667, 0.121], ["N", 0.3333, 0.5, 0.121], ["N", 0.5, 0.8333, 0.121], ["N", 0.5, 0.3333, 0.121], ["N", 0.6667, 0.6667, 0.121], ["N", 0.8333, 1.0, 0.121], ["N", 0.6667, 0.1667, 0.121], ["N", 0.8333, 0.5, 0.121], ["N", 0.0, 0.8333, 0.121], ["N", 1.0, 0.3333, 0.121], ["Ga", 0.1667, 0.6667, 0.1616], ["Ga", 0.3333, 1.0, 0.1616], ["Ga", 0.1667, 0.1667, 0.1616], ["Ga", 0.3333, 0.5, 0.1616], ["Ga", 0.5, 0.8333, 0.1616], ["Ga", 0.5, 0.3333, 0.1616], ["Ga", 0.6667, 0.6667, 0.1616], ["Ga", 0.8333, 1.0, 0.1616], ["Ga", 0.6667, 0.1667, 0.1616], ["Ga", 0.8333, 0.5, 0.1616], ["Ga", 0.0, 0.8333, 0.1616], ["Ga", 1.0, 0.3333, 0.1616], ["N", 0.0, 0.5, 0.1749], ["N", 0.1667, 0.8333, 0.1749], ["N", 0.0, 0.0, 0.1749], ["N", 0.1667, 0.3333, 0.1749], ["N", 0.3333, 0.6667, 0.1749], ["N", 0.3333, 0.1667, 0.1749], ["N", 0.5, 0.5, 0.1749], ["N", 0.6667, 0.8333, 0.1749], ["N", 0.5, 0.0, 0.1749], ["N", 0.6667, 0.3333, 0.1749], ["N", 0.8333, 0.6667, 0.1749], ["N", 0.8333, 0.1667, 0.1749], ["Ga", 0.0, 0.5, 0.2155], ["Ga", 0.1667, 0.8333, 0.2155], ["Ga", 0.0, 0.0, 0.2155], ["Ga", 0.1667, 0.3333, 0.2155], ["Ga", 0.3333, 0.6667, 0.2155], ["Ga", 0.3333, 0.1667, 0.2155], ["Ga", 0.5, 0.5, 0.2155], ["Ga", 0.6667, 0.8333, 0.2155], ["Ga", 0.5, 0.0, 0.2155], ["Ga", 0.6667, 0.3333, 0.2155], ["Ga", 0.8333, 0.6667, 0.2155], ["Ga", 0.8333, 0.1667, 0.2155], ["N", 0.1667, 0.6667, 0.2288], ["N", 0.3333, 1.0, 0.2288], ["N", 0.1667, 0.1667, 0.2288], ["N", 0.3333, 0.5, 0.2288], ["N", 0.5, 0.8333, 0.2288], ["N", 0.5, 0.3333, 0.2288], ["N", 0.6667, 0.6667, 0.2288], ["N", 0.8333, 1.0, 0.2288], ["N", 0.6667, 0.1667, 0.2288], ["N", 0.8333, 0.5, 0.2288], ["N", 0.0, 0.8333, 0.2288], ["N", 1.0, 0.3333, 0.2288], ["H", 0.3333, 1.0, 0.2499], ["H", 0.1667, 0.1667, 0.2499], ["H", 0.3333, 0.5, 0.2499], ["H", 0.5, 0.8333, 0.2499], ["H", 0.6667, 0.6667, 0.2499], ["H", 0.6667, 0.1667, 0.2499], ["H", 0.8333, 0.5, 0.2499], ["H", 0.0, 0.8333, 0.2499], ["H", 1.0, 0.3333, 0.2499], ["O", 0.8217, 0.8107, 0.8175], ["O", 0.4397, 0.8963, 0.8847], ["O", 0.3809, 0.9793, 0.6648], ["Ta", 0.1857, 0.036, 0.785], ["Ga", 0.1844, 0.1283, 0.8524], ["Ta", 0.2138, 0.1982, 0.9403], ["O", 0.3328, 0.2035, 0.7689], ["O", 0.734, 0.6622, 0.7182], ["Ta", 0.65, 0.6684, 0.6407], ["O", 0.4796, 0.9882, 0.619], ["O", 0.242, 0.926, 0.8051], ["O", 0.5104, 0.351, 0.7127], ["Ga", 0.3971, 0.3556, 0.7415], ["Ga", 0.8475, 0.8579, 0.8562], ["O", 0.971, 0.5788, 0.9175], ["O", 0.0391, 0.0588, 0.7976], ["O", 0.3377, 0.1427, 0.6193], ["Ta", 0.8398, 0.5804, 0.8951], ["O", 0.7667, 0.1995, 0.9147], ["O", 0.8478, 0.7445, 0.9647], ["O", 0.8637, 0.6627, 0.7758], ["O", 0.0665, 0.2153, 0.9141], ["O", 0.1317, 0.4696, 0.8137], ["O", 0.6562, 0.7842, 0.6716], ["Ta", 0.1512, 0.629, 0.94], ["O", 0.2112, 0.2284, 0.6614], ["O", 0.0866, 0.4209, 0.8677], ["Ga", 0.5283, 0.4693, 0.926], ["Ga", 0.859, 0.0235, 0.6356], ["Ga", 0.8343, 0.3153, 0.6413], ["O", 0.7973, 0.6637, 0.6226], ["O", 0.0095, 0.0136, 0.6186], ["O", 0.2123, 0.7894, 0.9125], ["O", 0.4925, 0.7659, 0.7248], ["O", 0.1823, 0.3081, 0.9645], ["O", 0.674, 0.3351, 0.9624], ["Ta", 0.2443, 0.4414, 0.8871], ["Ta", 0.1702, 0.4993, 0.6445], ["Ga", 0.6804, 0.4878, 0.6997], ["O", 0.4244, 0.5202, 0.7139], ["O", 0.6656, 0.2991, 0.6198], ["O", 0.8676, 0.1637, 0.9641], ["Ta", 0.7188, 0.7608, 0.9392], ["O", 0.3067, 0.172, 0.8217], ["Ga", 0.5948, 0.7029, 0.7051], ["O", 0.2436, 0.2467, 0.7121], ["O", 0.9714, 0.5922, 0.8213], ["O", 0.7334, 0.0276, 0.7955], ["O", 0.4165, 0.7026, 0.8231], ["O", 0.4992, 0.5653, 0.6177], ["O", 0.982, 0.4716, 0.6215], ["O", 0.1241, 0.7926, 0.9617], ["O", 0.6839, 0.196, 0.6642], ["Ta", 0.8853, 0.1333, 0.9278], ["O", 0.0066, 0.7059, 0.7166], ["O", 0.3444, 0.359, 0.9167], ["O", 0.1657, 0.852, 0.6196], ["Ta", 0.0787, 0.0878, 0.6884], ["O", 0.6427, 0.8286, 0.9646], ["O", 0.6758, 0.8543, 0.8617], ["O", 0.349, 0.1892, 0.9621], ["O", 0.1546, 0.5582, 0.7184], ["O", 0.8407, 0.6867, 0.8602], ["Ta", 0.8319, 0.6387, 0.8131], ["O", 0.1854, 0.0162, 0.9181], ["Ta", 0.3736, 0.3609, 0.6808], ["Ta", 0.6201, 0.1925, 0.9375], ["Ta", 0.9108, 0.7944, 0.7399], ["Ga", 0.167, 0.0136, 0.6339], ["O", 0.0433, 0.0235, 0.9597], ["O", 0.2839, 0.0179, 0.8629], ["O", 0.9236, 0.076, 0.6708], ["O", 0.4683, 0.1383, 0.9134], ["O", 0.0953, 0.9038, 0.758], ["O", 0.3116, 0.6749, 0.7706], ["Ta", 0.4836, 0.3407, 0.8008], ["Ta", 0.9706, 0.4378, 0.8403], ["O", 0.5483, 0.4303, 0.768], ["O", 0.162, 0.6774, 0.6649], ["O", 0.9802, 0.958, 0.7173], ["O", 0.6603, 0.4766, 0.8184], ["O", 0.8872, 0.7642, 0.9143], ["Ga", 0.845, 0.9573, 0.7924], ["O", 0.0227, 0.4964, 0.9645], ["O", 0.196, 0.5107, 0.9192], ["O", 0.8142, 0.862, 0.76], ["O", 0.0051, 0.0188, 0.8613], ["O", 0.708, 0.8573, 0.6208], ["O", 0.3073, 0.4922, 0.6666], ["O", 0.5695, 0.5455, 0.961], ["O", 0.5161, 0.9772, 0.8355], ["Ta", 0.4934, 0.8075, 0.8573], ["O", 0.3913, 0.4417, 0.8115], ["O", 0.1667, 0.3768, 0.6183], ["O", 0.2974, 0.6762, 0.6222], ["O", 0.8685, 0.4676, 0.8685], ["O", 0.8436, 0.1683, 0.6202], ["Ga", 0.3854, 0.0385, 0.8282], ["O", 0.3094, 0.6958, 0.9631], ["Ta", 0.3167, 0.967, 0.8987], ["Ta", 0.327, 0.6067, 0.7355], ["Ga", 0.032, 0.8618, 0.941], ["O", 0.1095, 0.9611, 0.6697], ["O", 0.3825, 0.616, 0.874], ["Ga", 0.3049, 0.8368, 0.6394], ["O", 0.4589, 0.2651, 0.6641], ["O", 0.5425, 0.1905, 0.8089], ["O", 0.7989, 0.945, 0.9206], ["O", 0.6664, 0.4411, 0.9104], ["O", 0.549, 0.0439, 0.961], ["O", 0.5958, 0.6486, 0.9119], ["O", 0.0084, 0.4083, 0.6694], ["Ga", 0.6683, 0.119, 0.8144], ["Ta", 0.0307, 0.584, 0.6936], ["O", 0.3101, 0.4568, 0.7609], ["Ta", 0.3083, 0.5493, 0.7993], ["Ta", 0.5139, 0.1467, 0.6468], ["O", 0.5868, 0.5248, 0.6699], ["O", 0.2537, 0.3021, 0.8664], ["O", 0.8277, 0.271, 0.8289], ["O", 0.8321, 0.482, 0.6879]]}, "structure_after_r2scan": {"lattice_angstrom": [[9.567, 5.524, 0.0], [-9.567, 5.524, 0.0], [0.0, 0.0, 48.208]], "sites_fractional": [["Ga", 0.9942, 0.4948, 0.5829], ["Ga", 0.1644, 0.8342, 0.5815], ["Ga", 0.9988, 0.0, 0.5802], ["Ga", 0.1622, 0.3326, 0.5805], ["Ga", 0.3278, 0.665, 0.5838], ["Ga", 0.3342, 0.1639, 0.5815], ["Ga", 0.4962, 0.5038, 0.5813], ["Ga", 0.668, 0.8348, 0.5813], ["Ga", 0.496, 0.9972, 0.5818], ["Ga", 0.6642, 0.3295, 0.5826], ["Ga", 0.8292, 0.6641, 0.5834], ["Ga", 0.831, 0.1666, 0.5815], ["N", 0.1618, 0.6642, 0.5696], ["N", 0.3311, 0.9973, 0.5672], ["N", 0.1679, 0.1678, 0.5686], ["N", 0.3294, 0.5017, 0.5686], ["N", 0.497, 0.8285, 0.5699], ["N", 0.4994, 0.3363, 0.5698], ["N", 0.6665, 0.6676, 0.5684], ["N", 0.8323, 0.0009, 0.5682], ["N", 0.6634, 0.1629, 0.5682], ["N", 0.8298, 0.499, 0.5697], ["N", 0.9948, 0.8298, 0.569], ["N", 0.9955, 0.3313, 0.5677], ["Ga", 0.166, 0.6661, 0.5288], ["Ga", 0.3332, 0.9995, 0.5277], ["Ga", 0.1674, 0.1672, 0.5281], ["Ga", 0.333, 0.501, 0.5282], ["Ga", 0.4991, 0.8324, 0.5287], ["Ga", 0.5003, 0.3339, 0.5287], ["Ga", 0.6674, 0.667, 0.5282], ["Ga", 0.8331, 0.0005, 0.5279], ["Ga", 0.6662, 0.166, 0.5282], ["Ga", 0.8331, 0.5001, 0.5288], ["Ga", 0.999, 0.8321, 0.5283], ["Ga", 0.9991, 0.3332, 0.5279], ["N", 0.0, 0.5, 0.5149], ["N", 0.1667, 0.8333, 0.5149], ["N", 0.0, 0.0, 0.5149], ["N", 0.1667, 0.3333, 0.5149], ["N", 0.3333, 0.6667, 0.5149], ["N", 0.3333, 0.1667, 0.5149], ["N", 0.5, 0.5, 0.5149], ["N", 0.6667, 0.8333, 0.5149], ["N", 0.5, 0.0, 0.5149], ["N", 0.6667, 0.3333, 0.5149], ["N", 0.8333, 0.6667, 0.5149], ["N", 0.8333, 0.1667, 0.5149], ["Ga", 0.0, 0.5, 0.4743], ["Ga", 0.1667, 0.8333, 0.4743], ["Ga", 0.0, 0.0, 0.4743], ["Ga", 0.1667, 0.3333, 0.4743], ["Ga", 0.3333, 0.6667, 0.4743], ["Ga", 0.3333, 0.1667, 0.4743], ["Ga", 0.5, 0.5, 0.4743], ["Ga", 0.6667, 0.8333, 0.4743], ["Ga", 0.5, 0.0, 0.4743], ["Ga", 0.6667, 0.3333, 0.4743], ["Ga", 0.8333, 0.6667, 0.4743], ["Ga", 0.8333, 0.1667, 0.4743], ["N", 0.1667, 0.6667, 0.461], ["N", 0.3333, 1.0, 0.461], ["N", 0.1667, 0.1667, 0.461], ["N", 0.3333, 0.5, 0.461], ["N", 0.5, 0.8333, 0.461], ["N", 0.5, 0.3333, 0.461], ["N", 0.6667, 0.6667, 0.461], ["N", 0.8333, 1.0, 0.461], ["N", 0.6667, 0.1667, 0.461], ["N", 0.8333, 0.5, 0.461], ["N", 0.0, 0.8333, 0.461], ["N", 1.0, 0.3333, 0.461], ["Ga", 0.1667, 0.6667, 0.4204], ["Ga", 0.3333, 1.0, 0.4204], ["Ga", 0.1667, 0.1667, 0.4204], ["Ga", 0.3333, 0.5, 0.4204], ["Ga", 0.5, 0.8333, 0.4204], ["Ga", 0.5, 0.3333, 0.4204], ["Ga", 0.6667, 0.6667, 0.4204], ["Ga", 0.8333, 1.0, 0.4204], ["Ga", 0.6667, 0.1667, 0.4204], ["Ga", 0.8333, 0.5, 0.4204], ["Ga", 0.0, 0.8333, 0.4204], ["Ga", 1.0, 0.3333, 0.4204], ["N", 0.0, 0.5, 0.4071], ["N", 0.1667, 0.8333, 0.4071], ["N", 0.0, 0.0, 0.4071], ["N", 0.1667, 0.3333, 0.4071], ["N", 0.3333, 0.6667, 0.4071], ["N", 0.3333, 0.1667, 0.4071], ["N", 0.5, 0.5, 0.4071], ["N", 0.6667, 0.8333, 0.4071], ["N", 0.5, 0.0, 0.4071], ["N", 0.6667, 0.3333, 0.4071], ["N", 0.8333, 0.6667, 0.4071], ["N", 0.8333, 0.1667, 0.4071], ["Ga", 0.0, 0.5, 0.3665], ["Ga", 0.1667, 0.8333, 0.3665], ["Ga", 0.0, 0.0, 0.3665], ["Ga", 0.1667, 0.3333, 0.3665], ["Ga", 0.3333, 0.6667, 0.3665], ["Ga", 0.3333, 0.1667, 0.3665], ["Ga", 0.5, 0.5, 0.3665], ["Ga", 0.6667, 0.8333, 0.3665], ["Ga", 0.5, 0.0, 0.3665], ["Ga", 0.6667, 0.3333, 0.3665], ["Ga", 0.8333, 0.6667, 0.3665], ["Ga", 0.8333, 0.1667, 0.3665], ["N", 0.1667, 0.6667, 0.3532], ["N", 0.3333, 1.0, 0.3532], ["N", 0.1667, 0.1667, 0.3532], ["N", 0.3333, 0.5, 0.3532], ["N", 0.5, 0.8333, 0.3532], ["N", 0.5, 0.3333, 0.3532], ["N", 0.6667, 0.6667, 0.3532], ["N", 0.8333, 1.0, 0.3532], ["N", 0.6667, 0.1667, 0.3532], ["N", 0.8333, 0.5, 0.3532], ["N", 0.0, 0.8333, 0.3532], ["N", 1.0, 0.3333, 0.3532], ["H", 0.3333, 1.0, 0.3321], ["H", 0.1667, 0.1667, 0.3321], ["H", 0.3333, 0.5, 0.3321], ["H", 0.5, 0.8333, 0.3321], ["H", 0.6667, 0.6667, 0.3321], ["H", 0.6667, 0.1667, 0.3321], ["H", 0.8333, 0.5, 0.3321], ["H", 0.0, 0.8333, 0.3321], ["H", 1.0, 0.3333, 0.3321], ["Ga", 0.0017, 0.4993, 0.0022], ["Ga", 0.1633, 0.8276, 0.9997], ["Ga", 0.0057, 0.0014, 0.9992], ["Ga", 0.1694, 0.3333, 0.0013], ["Ga", 0.3324, 0.6701, 0.9986], ["Ga", 0.339, 0.1709, 0.9998], ["Ga", 0.508, 0.5052, 0.9977], ["Ga", 0.6649, 0.8323, 0.0012], ["Ga", 0.5065, 0.0047, 0.9983], ["Ga", 0.6716, 0.336, 0.0009], ["Ga", 0.836, 0.6729, 0.0019], ["Ga", 0.8387, 0.1659, 0.0016], ["N", 0.1679, 0.6668, 0.0146], ["N", 0.3354, 0.9997, 0.0111], ["N", 0.1708, 0.1659, 0.0139], ["N", 0.339, 0.5042, 0.0114], ["N", 0.4991, 0.8365, 0.0127], ["N", 0.5041, 0.3375, 0.0128], ["N", 0.6667, 0.667, 0.0144], ["N", 0.8368, 0.9972, 0.0131], ["N", 0.6722, 0.1684, 0.0135], ["N", 0.8357, 0.5044, 0.0134], ["N", 0.0041, 0.8376, 0.014], ["N", 0.003, 0.332, 0.0144], ["Ga", 0.1674, 0.6672, 0.0542], ["Ga", 0.3336, 0.9997, 0.0528], ["Ga", 0.1669, 0.1659, 0.0539], ["Ga", 0.335, 0.5014, 0.0529], ["Ga", 0.4992, 0.8338, 0.0534], ["Ga", 0.5002, 0.3345, 0.0535], ["Ga", 0.666, 0.6661, 0.0542], ["Ga", 0.8343, 0.9991, 0.0538], ["Ga", 0.667, 0.1664, 0.0539], ["Ga", 0.8335, 0.5008, 0.054], ["Ga", 0.001, 0.8346, 0.054], ["Ga", 0.0005, 0.333, 0.0545], ["N", 0.0, 0.5, 0.0672], ["N", 0.1667, 0.8333, 0.0672], ["N", 0.0, 0.0, 0.0672], ["N", 0.1667, 0.3333, 0.0672], ["N", 0.3333, 0.6667, 0.0672], ["N", 0.3333, 0.1667, 0.0672], ["N", 0.5, 0.5, 0.0672], ["N", 0.6667, 0.8333, 0.0672], ["N", 0.5, 0.0, 0.0672], ["N", 0.6667, 0.3333, 0.0672], ["N", 0.8333, 0.6667, 0.0672], ["N", 0.8333, 0.1667, 0.0672], ["Ga", 0.0, 0.5, 0.1077], ["Ga", 0.1667, 0.8333, 0.1077], ["Ga", 0.0, 0.0, 0.1077], ["Ga", 0.1667, 0.3333, 0.1077], ["Ga", 0.3333, 0.6667, 0.1077], ["Ga", 0.3333, 0.1667, 0.1077], ["Ga", 0.5, 0.5, 0.1077], ["Ga", 0.6667, 0.8333, 0.1077], ["Ga", 0.5, 0.0, 0.1077], ["Ga", 0.6667, 0.3333, 0.1077], ["Ga", 0.8333, 0.6667, 0.1077], ["Ga", 0.8333, 0.1667, 0.1077], ["N", 0.1667, 0.6667, 0.121], ["N", 0.3333, 1.0, 0.121], ["N", 0.1667, 0.1667, 0.121], ["N", 0.3333, 0.5, 0.121], ["N", 0.5, 0.8333, 0.121], ["N", 0.5, 0.3333, 0.121], ["N", 0.6667, 0.6667, 0.121], ["N", 0.8333, 1.0, 0.121], ["N", 0.6667, 0.1667, 0.121], ["N", 0.8333, 0.5, 0.121], ["N", 0.0, 0.8333, 0.121], ["N", 1.0, 0.3333, 0.121], ["Ga", 0.1667, 0.6667, 0.1616], ["Ga", 0.3333, 1.0, 0.1616], ["Ga", 0.1667, 0.1667, 0.1616], ["Ga", 0.3333, 0.5, 0.1616], ["Ga", 0.5, 0.8333, 0.1616], ["Ga", 0.5, 0.3333, 0.1616], ["Ga", 0.6667, 0.6667, 0.1616], ["Ga", 0.8333, 1.0, 0.1616], ["Ga", 0.6667, 0.1667, 0.1616], ["Ga", 0.8333, 0.5, 0.1616], ["Ga", 0.0, 0.8333, 0.1616], ["Ga", 1.0, 0.3333, 0.1616], ["N", 0.0, 0.5, 0.1749], ["N", 0.1667, 0.8333, 0.1749], ["N", 0.0, 0.0, 0.1749], ["N", 0.1667, 0.3333, 0.1749], ["N", 0.3333, 0.6667, 0.1749], ["N", 0.3333, 0.1667, 0.1749], ["N", 0.5, 0.5, 0.1749], ["N", 0.6667, 0.8333, 0.1749], ["N", 0.5, 0.0, 0.1749], ["N", 0.6667, 0.3333, 0.1749], ["N", 0.8333, 0.6667, 0.1749], ["N", 0.8333, 0.1667, 0.1749], ["Ga", 0.0, 0.5, 0.2155], ["Ga", 0.1667, 0.8333, 0.2155], ["Ga", 0.0, 0.0, 0.2155], ["Ga", 0.1667, 0.3333, 0.2155], ["Ga", 0.3333, 0.6667, 0.2155], ["Ga", 0.3333, 0.1667, 0.2155], ["Ga", 0.5, 0.5, 0.2155], ["Ga", 0.6667, 0.8333, 0.2155], ["Ga", 0.5, 0.0, 0.2155], ["Ga", 0.6667, 0.3333, 0.2155], ["Ga", 0.8333, 0.6667, 0.2155], ["Ga", 0.8333, 0.1667, 0.2155], ["N", 0.1667, 0.6667, 0.2288], ["N", 0.3333, 1.0, 0.2288], ["N", 0.1667, 0.1667, 0.2288], ["N", 0.3333, 0.5, 0.2288], ["N", 0.5, 0.8333, 0.2288], ["N", 0.5, 0.3333, 0.2288], ["N", 0.6667, 0.6667, 0.2288], ["N", 0.8333, 1.0, 0.2288], ["N", 0.6667, 0.1667, 0.2288], ["N", 0.8333, 0.5, 0.2288], ["N", 0.0, 0.8333, 0.2288], ["N", 1.0, 0.3333, 0.2288], ["H", 0.3333, 1.0, 0.2499], ["H", 0.1667, 0.1667, 0.2499], ["H", 0.3333, 0.5, 0.2499], ["H", 0.5, 0.8333, 0.2499], ["H", 0.6667, 0.6667, 0.2499], ["H", 0.6667, 0.1667, 0.2499], ["H", 0.8333, 0.5, 0.2499], ["H", 0.0, 0.8333, 0.2499], ["H", 1.0, 0.3333, 0.2499], ["O", 0.7901, 0.7773, 0.8179], ["O", 0.3934, 0.8462, 0.8834], ["O", 0.3642, 0.9753, 0.6644], ["Ta", 0.1532, 0.0001, 0.7852], ["Ga", 0.1557, 0.097, 0.8521], ["Ta", 0.2016, 0.184, 0.9404], ["O", 0.3009, 0.1655, 0.7686], ["O", 0.7024, 0.6204, 0.7196], ["Ta", 0.6527, 0.6673, 0.6401], ["O", 0.4725, 0.9782, 0.6193], ["O", 0.2075, 0.89, 0.8058], ["O", 0.4844, 0.3133, 0.7116], ["Ga", 0.3646, 0.3098, 0.7408], ["Ga", 0.8188, 0.8259, 0.8567], ["O", 0.9354, 0.5513, 0.9193], ["O", 0.0071, 0.0241, 0.7974], ["O", 0.3378, 0.1362, 0.6187], ["Ta", 0.8038, 0.5517, 0.897], ["O", 0.7556, 0.1805, 0.9147], ["O", 0.8378, 0.7228, 0.965], ["O", 0.8285, 0.6249, 0.7769], ["O", 0.0552, 0.2017, 0.9141], ["O", 0.094, 0.4379, 0.8132], ["O", 0.6853, 0.7886, 0.6715], ["Ta", 0.1322, 0.6117, 0.9401], ["O", 0.1989, 0.1826, 0.66], ["O", 0.0626, 0.3956, 0.8677], ["Ga", 0.5139, 0.4331, 0.9271], ["Ga", 0.8556, 0.0171, 0.6362], ["Ga", 0.824, 0.3042, 0.6412], ["O", 0.7929, 0.6521, 0.6223], ["O", 0.0048, 0.0097, 0.6185], ["O", 0.1711, 0.7713, 0.9134], ["O", 0.4581, 0.7068, 0.7182], ["O", 0.1708, 0.2952, 0.9644], ["O", 0.6758, 0.3294, 0.9631], ["Ta", 0.2173, 0.4091, 0.8876], ["Ta", 0.1561, 0.484, 0.6437], ["Ga", 0.6499, 0.453, 0.6976], ["O", 0.3626, 0.4463, 0.7164], ["O", 0.6631, 0.2919, 0.6196], ["O", 0.8613, 0.1448, 0.9639], ["Ta", 0.7181, 0.7359, 0.9395], ["O", 0.2743, 0.1397, 0.8209], ["Ga", 0.5888, 0.6792, 0.701], ["O", 0.2132, 0.1889, 0.7108], ["O", 0.9395, 0.5607, 0.8225], ["O", 0.7066, 0.9986, 0.796], ["O", 0.3845, 0.6665, 0.8228], ["O", 0.4975, 0.5591, 0.6183], ["O", 0.9779, 0.4624, 0.6207], ["O", 0.1139, 0.7793, 0.9629], ["O", 0.6714, 0.1789, 0.6635], ["Ta", 0.8708, 0.111, 0.9276], ["O", 0.9747, 0.6648, 0.7183], ["O", 0.3312, 0.3454, 0.9161], ["O", 0.1598, 0.8502, 0.6196], ["Ta", 0.0511, 0.0404, 0.6896], ["O", 0.6383, 0.8076, 0.9637], ["O", 0.6456, 0.8194, 0.8617], ["O", 0.3523, 0.1934, 0.9608], ["O", 0.1237, 0.5217, 0.7176], ["O", 0.8125, 0.6554, 0.8609], ["Ta", 0.798, 0.6042, 0.8145], ["O", 0.1807, 0.0116, 0.9176], ["Ta", 0.3471, 0.3271, 0.6806], ["Ta", 0.615, 0.1944, 0.9356], ["Ta", 0.8749, 0.7496, 0.7414], ["Ga", 0.1648, 0.0174, 0.6355], ["O", 0.0408, 0.0095, 0.9597], ["O", 0.26, 0.9936, 0.8624], ["O", 0.9175, 0.0664, 0.6715], ["O", 0.4549, 0.0995, 0.9118], ["O", 0.061, 0.8684, 0.7583], ["O", 0.2977, 0.6455, 0.7691], ["Ta", 0.4497, 0.3083, 0.8009], ["Ta", 0.9376, 0.4068, 0.8418], ["O", 0.5123, 0.3938, 0.7677], ["O", 0.1467, 0.6624, 0.6659], ["O", 0.9402, 0.9042, 0.7158], ["O", 0.6256, 0.4419, 0.8189], ["O", 0.8882, 0.756, 0.9143], ["Ga", 0.8137, 0.923, 0.7924], ["O", 0.0078, 0.4821, 0.9651], ["O", 0.172, 0.4951, 0.9181], ["O", 0.7835, 0.8279, 0.7601], ["O", 0.9764, 0.988, 0.861], ["O", 0.704, 0.848, 0.6203], ["O", 0.2773, 0.4548, 0.6671], ["O", 0.5546, 0.5341, 0.9595], ["O", 0.4863, 0.943, 0.8357], ["Ta", 0.4625, 0.768, 0.8561], ["O", 0.3586, 0.4093, 0.8113], ["O", 0.1597, 0.3654, 0.6176], ["O", 0.2875, 0.6651, 0.6232], ["O", 0.8391, 0.4417, 0.8705], ["O", 0.8375, 0.1594, 0.6202], ["Ga", 0.3562, 0.0048, 0.8277], ["O", 0.2949, 0.6774, 0.9617], ["Ta", 0.2988, 0.9416, 0.8973], ["Ta", 0.294, 0.5608, 0.7343], ["Ga", 0.0402, 0.852, 0.9381], ["O", 0.0782, 0.9194, 0.6682], ["O", 0.3638, 0.5804, 0.8746], ["Ga", 0.2855, 0.8235, 0.6407], ["O", 0.4693, 0.277, 0.6616], ["O", 0.5111, 0.1566, 0.8089], ["O", 0.7866, 0.922, 0.9205], ["O", 0.6349, 0.375, 0.9126], ["O", 0.5447, 0.0469, 0.9605], ["O", 0.6347, 0.602, 0.9089], ["O", 0.9885, 0.39, 0.6681], ["Ga", 0.6385, 0.0873, 0.8151], ["Ta", 0.0064, 0.5582, 0.6927], ["O", 0.2599, 0.4118, 0.7622], ["Ta", 0.2697, 0.5115, 0.7982], ["Ta", 0.5051, 0.1373, 0.6459], ["O", 0.5551, 0.5267, 0.6739], ["O", 0.2226, 0.27, 0.8663], ["O", 0.7944, 0.2384, 0.8309], ["O", 0.8082, 0.4654, 0.6838]]}, "definitions": "The barrier for holes is the channel's valence edge less the insulator's, and that for electrons is the insulator's conduction edge less the channel's. By our own rule, the glass's valence edge passes over one filled level for every 20 anions, which in oxides usually puts it 0.2 to 0.7 eV under the highest, and with nitrogen can put it further. Its conduction edge passes over up to as many empty levels that are spread over fewer than ten atoms.", "run_times": ["r²SCAN and HSE06 on the channel's crystal (4 atoms): 11 s on 16 vCPUs (Intel Xeon).", "melt, quench and vibrations of the glass with PET-MAD, 6 runs (105 atoms): 2,636 to 2,889 s each on 4 vCPUs (AMD EPYC).", "r²SCAN relaxation of the glass in the DFT code, 6 runs (105 atoms): 192 to 932 s each on 16 vCPUs (AMD EPYC, Intel Xeon).", "levels of the glass in the DFT code, once with HSE06 and twice with dielectric-dependent PBE0, 6 runs (105 atoms): 303 to 545 s each on 16 vCPUs (AMD EPYC, Intel Xeon).", "melt and quench of the insulator on the channel with PET-MAD, 10 runs (289 atoms): 1,461 to 2,188 s each on 16 vCPUs (AMD EPYC).", "r²SCAN relaxation of the stack in the DFT code, 10 runs (379 atoms): 429 to 656 s each on 16 vCPUs (AMD EPYC, Intel Xeon)."]}